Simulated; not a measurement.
{"formula": "Cu6OF11", "space_group": "P1", "property": "electric field gradients and quadrupole couplings", "method": {"name": "r²SCAN", "program": "dft", "known_error": "In our tests on 74 crystals, none a known magnet or with a U, 83 quadrupole couplings lay typically 10% from the measured ones, but small ones can be far off, and in four salts with nearly degenerate d orbitals Fe's Mössbauer splittings were mostly 1.6 to 3 times too large."}, "notes": ["The gradients are for atoms at rest. Vzz is the tensor's principal value of largest size. A coupling is the size of eQVzz/h, for the isotope's tabulated quadrupole moment Q (Stone, IAEA, INDC(NDS)-0833, 2021). A site's number counts its element's sites in the structure's order.", "The gradients are those of the magnetic state, whose order, uneven filling of the orbitals or slight distortion can give a site a gradient or an asymmetry that the structure's symmetry forbids. Where it makes a site's atoms differ, the largest is given. An NQR line leaves out the hyperfine field of that order, which would split it.", "The remaining notes are on the crystal's structure and ground state.", "r²SCAN can choose the wrong magnetic order, or give one to a crystal that really has none."], "caution": "Some of these results are doubtful; see the notes after them.", "values": {"sites": {"Cu1": {"Vzz_1e21_V_per_m2": -19.8, "asymmetry": 0.08, "Vzz_axis": "at 89° to its shortest bond (to F)", "isotope": "63Cu", "quadrupole_coupling_size_MHz": 105, "highest_NQR_line_MHz": 52.7}, "Cu2": {"Vzz_1e21_V_per_m2": -19.0, "asymmetry": 0.05, "Vzz_axis": "at 90° to its shortest bond (to F)", "isotope": "63Cu", "quadrupole_coupling_size_MHz": 101, "highest_NQR_line_MHz": 50.6}, "Cu3": {"Vzz_1e21_V_per_m2": -19.7, "asymmetry": 0.17, "Vzz_axis": "at 90° to its shortest bond (to F)", "isotope": "63Cu", "quadrupole_coupling_size_MHz": 105, "highest_NQR_line_MHz": 52.5}, "Cu4": {"Vzz_1e21_V_per_m2": -8.71, "asymmetry": 0.16, "Vzz_axis": "towards a neighbouring O", "isotope": "63Cu", "quadrupole_coupling_size_MHz": 46.3, "highest_NQR_line_MHz": 23.3}, "Cu5": {"Vzz_1e21_V_per_m2": -14.5, "asymmetry": 0.37, "Vzz_axis": "at 89° to its shortest bond (to O)", "isotope": "63Cu", "quadrupole_coupling_size_MHz": 77.0, "highest_NQR_line_MHz": 39.4}, "Cu6": {"Vzz_1e21_V_per_m2": -18.0, "asymmetry": 0.44, "Vzz_axis": "at 88° to its shortest bond (to O)", "isotope": "63Cu", "quadrupole_coupling_size_MHz": 95.9, "highest_NQR_line_MHz": 49.5}, "O": {"Vzz_1e21_V_per_m2": -16.0, "asymmetry": 0.73, "isotope": "17O", "quadrupole_coupling_size_MHz": 9.89, "highest_NQR_line_MHz": 2.73}, "F1": {"Vzz_1e21_V_per_m2": 12.4, "asymmetry": 0.8}, "F2": {"Vzz_1e21_V_per_m2": 12.1, "asymmetry": 0.75}, "F3": {"Vzz_1e21_V_per_m2": 11.7, "asymmetry": 0.82}, "F4": {"Vzz_1e21_V_per_m2": -10.9, "asymmetry": 0.78}, "F5": {"Vzz_1e21_V_per_m2": 14.4, "asymmetry": 0.54}, "F6": {"Vzz_1e21_V_per_m2": 11.3, "asymmetry": 0.81}, "F7": {"Vzz_1e21_V_per_m2": 12.0, "asymmetry": 0.85}, "F8": {"Vzz_1e21_V_per_m2": 11.2, "asymmetry": 0.89}, "F9": {"Vzz_1e21_V_per_m2": 12.0, "asymmetry": 0.74}, "F10": {"Vzz_1e21_V_per_m2": 13.8, "asymmetry": 0.61}, "F11": {"Vzz_1e21_V_per_m2": 10.6, "asymmetry": 0.96}}}, "structure": {"cell": {"a": 4.557, "b": 5.549, "c": 8.007, "alpha": 90.3, "beta": 83.89, "gamma": 92.67}, "sites": [["Cu", "1a", 0, 0, 0], ["Cu", "1a", -0.01, 0.344, 0.6718], ["Cu", "1a", 0.4884, 0.5059, 0.0112], ["Cu", "1a", 0.5108, 0.1524, 0.3444], ["Cu", "1a", 0.5131, 0.8369, 0.6567], ["Cu", "1a", 0.9811, 0.683, 0.3424], ["O", "1a", 0.7117, 0.8891, 0.4452], ["F", "1a", 0.2236, 0.9509, 0.2479], ["F", "1a", 0.2064, 0.2933, 0.9226], ["F", "1a", 0.2007, 0.6276, 0.5819], ["F", "1a", 0.2818, 0.4724, 0.2353], ["F", "1a", 0.2734, 0.1552, 0.5528], ["F", "1a", 0.2909, 0.8168, 0.8809], ["F", "1a", 0.716, 0.1873, 0.1257], ["F", "1a", 0.7006, 0.5306, 0.7896], ["F", "1a", 0.7896, 0.7128, 0.0885], ["F", "1a", 0.7649, 0.3988, 0.4281], ["F", "1a", 0.7857, 0.0579, 0.76]], "relaxed_in": "r²SCAN", "starting_structure": "a calculated one from the Alexandria database"}, "ground_state": {"method": "r²SCAN", "program": "dft", "energy_above_hull_meV_per_atom": 41, "magnetic_order": "ferrimagnetic"}, "notes_on_the_results": {"notes": ["By Löwdin's projections, Cu1's d orbitals hold 9.17 electrons, and dxy + dx²−y² − (dxz + dyz)/2 − dz² is −0.72, with z along the axis of Vzz; Cu2's d orbitals hold 9.18 electrons, and dxy + dx²−y² − (dxz + dyz)/2 − dz² is −0.72, with z along the axis of Vzz; Cu3's d orbitals hold 9.18 electrons, and dxy + dx²−y² − (dxz + dyz)/2 − dz² is −0.71, with z along the axis of Vzz. These counts move charge from anions to cations, so they compare only between sites with like neighbours, and to about 0.03 electron. A positive imbalance makes Vzz more positive, but uneven p orbitals, which aren't counted, often outweigh it.", "Where the asymmetry is near 1, Vzz's sign and axis say little.", "The remaining notes are on the crystal's structure and ground state.", "Against the structure on which the magnetic orders were first compared, the lowest one's relaxation shifts atoms by up to 0.12 Å.", "Without a U, the gap in r²SCAN of a compound with moments on an open d shell can be several times too narrow."]}, "run_times": {"this_property": ["r²SCAN single point with electric field gradients (18 atoms, 192 k-points, spin-polarised): 4.6 min on 16 vCPUs (Intel Xeon).", "r²SCAN single point (18 atoms, 192 k-points, spin-polarised): 3.7 min on 16 vCPUs (Intel Xeon).", "Together these used 2.2 vCPU-hours."]}}